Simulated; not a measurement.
{"formula": "Eu5SiO4Cl6", "space_group": "C2/c", "property": "electric field gradients and quadrupole couplings", "method": {"name": "r²SCAN", "program": "dft", "known_error": "In our tests on 74 crystals, none a known magnet or with a U, 83 quadrupole couplings lay typically 10% from the measured ones, but small ones can be far off, and in four salts with nearly degenerate d orbitals Fe's Mössbauer splittings were mostly 1.6 to 3 times too large."}, "notes": ["The gradients are for atoms at rest. Vzz is the tensor's principal value of largest size. A coupling is the size of eQVzz/h, for the isotope's tabulated quadrupole moment Q (Stone, IAEA, INDC(NDS)-0833, 2021). A site's number counts its element's sites in the structure's order.", "Spin–orbit coupling is left out, which can move the gradients at and beside Eu. In our tests it moved some heavy elements' by next to nothing, and Bi's in Bi₂Se₃ by over half.", "We haven't compared a gradient at Eu with measurement, so the known error doesn't cover it.", "The gradients are those of the magnetic state, whose order, uneven filling of the orbitals or slight distortion can give a site a gradient or an asymmetry that the structure's symmetry forbids. Where it makes a site's atoms differ, the largest is given. An NQR line leaves out the hyperfine field of that order, which would split it.", "The remaining notes are on the crystal's structure and ground state.", "r²SCAN can make the volume of a compound of divalent Eu 5% too small.", "r²SCAN puts europium's filled 4f states too high, so the real gap may be much wider than r²SCAN's.", "r²SCAN can choose the wrong magnetic order, or give one to a crystal that really has none."], "caution": "Some of these results are doubtful; see the notes after them.", "structure": {"cell": {"a": 8.918, "b": 13.93, "c": 11.102, "beta": 103.41}, "sites": [["Eu", "4e", 0, 0.7004, 0.25], ["Eu", "8f", 0.054, 0.1293, 0.4812], ["Eu", "8f", 0.1519, 0.4212, 0.1316], ["Si", "4e", 0, 0.9223, 0.25], ["O", "8f", 0.0818, 0.0187, 0.8744], ["O", "8f", 0.1291, 0.1484, 0.7126], ["Cl", "4c", 0.25, 0.25, 0], ["Cl", "4e", 0, 0.2546, 0.25], ["Cl", "8f", 0.1307, 0.3507, 0.5477], ["Cl", "8f", 0.176, 0.4694, 0.8601]], "relaxed_in": "r²SCAN", "starting_structure": "a measured one from the Crystallography Open Database"}, "values": {"sites": {"Eu1": {"Vzz_1e21_V_per_m2": 19.8, "asymmetry": 0.58, "isotope": "151Eu", "quadrupole_coupling_size_MHz": 432, "highest_NQR_line_MHz": 123}, "Eu2": {"Vzz_1e21_V_per_m2": -15.2, "asymmetry": 0.91, "isotope": "151Eu", "quadrupole_coupling_size_MHz": 332, "highest_NQR_line_MHz": 89.1}, "Eu3": {"Vzz_1e21_V_per_m2": -12.5, "asymmetry": 0.43, "isotope": "151Eu", "quadrupole_coupling_size_MHz": 272, "highest_NQR_line_MHz": 79.0}, "Si": {"Vzz_1e21_V_per_m2": -1.37, "asymmetry": 0.11}, "O1": {"Vzz_1e21_V_per_m2": 3.31, "asymmetry": 0.08, "isotope": "17O", "quadrupole_coupling_size_MHz": 2.05, "highest_NQR_line_MHz": 0.613}, "O2": {"Vzz_1e21_V_per_m2": 2.74, "asymmetry": 0.61, "isotope": "17O", "quadrupole_coupling_size_MHz": 1.69, "highest_NQR_line_MHz": 0.478}, "Cl1": {"Vzz_1e21_V_per_m2": -2.76, "asymmetry": 0.81, "Vzz_axis": "at 70° to its shortest bond (to Eu)", "isotope": "35Cl", "quadrupole_coupling_size_MHz": 5.44, "highest_NQR_line_MHz": 3.0}, "Cl2": {"Vzz_1e21_V_per_m2": -5.07, "asymmetry": 0.15, "Vzz_axis": "at 66° to its shortest bond (to Eu)", "isotope": "35Cl", "quadrupole_coupling_size_MHz": 10.0, "highest_NQR_line_MHz": 5.03}, "Cl3": {"Vzz_1e21_V_per_m2": -2.34, "asymmetry": 0.15, "Vzz_axis": "at 35° to its shortest bond (to Eu)", "isotope": "35Cl", "quadrupole_coupling_size_MHz": 4.62, "highest_NQR_line_MHz": 2.32}, "Cl4": {"Vzz_1e21_V_per_m2": -1.76, "asymmetry": 0.21, "Vzz_axis": "towards a neighbouring Eu", "isotope": "35Cl", "quadrupole_coupling_size_MHz": 3.47, "highest_NQR_line_MHz": 1.75}}}, "ground_state": {"method": "r²SCAN", "program": "dft", "energy_above_hull_meV_per_atom": 0, "magnetic_order": "ferromagnetic"}, "notes_on_the_results": {"notes": ["By Löwdin's projections, Cl1's p orbital along the axis of Vzz holds 1.84 electrons, and the two across it 1.80 each on average; Cl2's p orbital along the axis of Vzz holds 1.87 electrons, and the two across it 1.80 each on average; Cl3's p orbital along the axis of Vzz holds 1.82 electrons, and the two across it 1.80 each on average. These counts move charge from anions to cations, so they compare only between sites with like neighbours, and to about 0.03 electron. In our tests an imbalance of under 0.2 electron followed the gradient poorly.", "Where the asymmetry is near 1, Vzz's sign and axis say little."]}, "run_times": {"this_property": ["r²SCAN single point with electric field gradients (32 atoms, 72 k-points, spin-polarised): 1.8 min on 16 vCPUs (AMD EPYC).", "r²SCAN single point (32 atoms, 72 k-points, spin-polarised): 2.5 min on 16 vCPUs (AMD EPYC).", "Together these used 69 vCPU-minutes."]}}